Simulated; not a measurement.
{"formula": "Ga2O3", "crystal": "α-Ga2O3", "space_group": "R-3c", "property": "how much a point defect lowers the lattice thermal conductivity", "of": {"defect": "Fe on Ga's site", "site": "12c (0, 0, 0.1448)", "charge": 0, "unpaired_electrons": 5, "guest's_distance_from_that_site_in_r²SCAN_Å": 0.03, "masses_amu": {"Fe": 55.8, "Ga": 69.7}, "1e20_per_cm3_as_percent_of_the_atoms": 0.097}, "series": ["Defects on Ga's site in α-Ga2O3, at a charge of 0, as scatterers of heat", "Fe on Ga's site in α-Ga2O3, at each charge, as a scatterer of heat", "Fe on Ga's site in different crystals, at a charge of 0, as a scatterer of heat"], "method": {"programs": "VASP 6.6.1 for the forces, phono3py 4.13 for three-phonon scattering and the Boltzmann equation, FourPhonon 1.3 for four-phonon scattering, and our own scripts for the sum over the three lowest branches, isotope scattering (by Tamura's formula), relaxations, force constants and T-matrix", "steps": ["The defect's spin and starting structure were taken from a separate search of ours in VASP, among several structures. By that search's energies in r²SCAN, set against HSE06's band edges, this is its stable charge for Fermi levels from 1.6 to 4.19 eV above the valence-band top, in a gap of 4.64 eV.", "It was relaxed in r²SCAN in supercells of 80 and 160 sites, and from r²SCAN's structure in HSE06 and in PBEsol in 80, each at that method's own lattice constants, with its spin held. Its distances and stretching constants are given for the large supercell in r²SCAN, and for the small one in the other two. ", "In each of those, force constants were calculated for the guest and its first neighbours, and for any far-moved or spin-bearing atoms and their neighbours, by moves of ±0.02 Å, with symmetry used for equivalent atoms. In r²SCAN's small supercell that was done for the nearest 11 atoms, out to about the second neighbours, and every method takes the outer ones' part from there. HSE06 and PBEsol take the change from the small supercell to the large one from r²SCAN. Further out, to about 8 Å, the change in the force constants comes from the defect's strain and the pure crystal's third-order constants.", "Each phonon's rate of scattering is the T-matrix's, which holds to all orders for one defect in an endless crystal (after Mingo and others, 2010). It's averaged over the defect's orientations, multiplied by the concentration, and added to the phonon's other rates. A rate that is given for a frequency is a weighted mean over the phonons within about 12% of it, each scaled to it as the fourth power (or within about 20% and as the square, for the pure crystal's). So near a sharp resonance it can be far from the rate at that very frequency. Mass and bonds interfere, so their separate parts don't add up to the whole. A resonance here is a frequency at which one scattering channel's phase shift rises through an odd multiple of π/2, where that channel scatters as strongly as it can. It may be sharp or very broad, and is counted only if the shift goes on by at least 0.1π before it falls back. The shifts are found with the crystal's spectrum smoothed over about 0.2% of its highest frequency, so a resonance that needs a sharper feature of that spectrum, such as a flat band's edge, isn't counted. In 200 tests on coarser grids of frequencies and wavevectors, 96% gave the same result within 3%. In the others the lowest resonance moved by up to 60%, or was found on only one grid.", "The pure crystal was relaxed in each method, at 0 K and with no thermal expansion. HSE06's was relaxed in r²SCAN with the hybrid's change in the forces and stress added, as found in a supercell of 80 atoms.", "Its harmonic force constants come from moving each atom by ±0.02 Å, in r²SCAN in a supercell of 160 atoms. HSE06's and PBEsol's are those, plus the method's own difference from r²SCAN in 80 atoms. Each supercell has one k-point, away from Γ, and a cutoff of 420 eV. The dipoles' long-range part has VASP's Born charges in PBEsol, and the electronic permittivity in r²SCAN from our DFT code. It's multiplied by 1.05 in HSE06 and 0.90 in PBEsol, as fitted to their distant force constants.", "Its third- and fourth-order constants were fitted to the forces in small, randomly shaken supercells, in r²SCAN and in PBEsol. HSE06 has no fit of its own. It takes r²SCAN's, with the third order multiplied by 0.96, the ratio of the two methods' cubic forces in one shaken supercell.", "The conductivity is the lattice's alone, with three-phonon, four-phonon and natural isotope scattering, and is a mean over directions unless one is named. Relaxation times were summed over a mesh of 2,535 wavevectors, except in the three lowest branches, which our own script summed over 6,000 distinct ones that crowd towards Γ. There the three- and four-phonon rates are interpolated, with the three-phonon ones near Γ calculated on meshes two and four times as fine. For longer waves than were calculated, both are taken to fall as the square of the frequency. What the full solution of the Boltzmann equation adds to the relaxation times' result was taken from a mesh of 441 wavevectors, and the tunnelling between branches was added."], "known_error": "This method missed our pass mark against measurements at 300 K. For 11 impurities that give few free carriers, r²SCAN's added thermal resistivity is typically off by a factor of 1.6, either way, where the mark was 1.5. The worst three are off by 2.5 to 3, and the conductivity itself typically by 22%. Of 21 pairs of their samples that differ clearly, 15 are in the right order. A twelfth impurity gave no result. No oxide is in that check. The change in the force constants is cut off beyond the nearest atoms, in every method alike. Against r²SCAN's own forces for a frozen sound wave, on ten dopants, that put the bonds' part of the scattering off by about 10% in the middle of the acoustic band, and by a typical factor of 1.5 (2.7 at worst) at the lowest frequencies tested, either way. Against published calculations of 12 defects, r²SCAN's added resistivity is within 40% for nine. For three shallow dopants it's about two to four times smaller than theirs, which we haven't explained."}, "results": {"r²SCAN": {"mean_conductivity_at_300_K_W_per_m_K": {"pure": 16.2, "1e17 per cm³": 16.2, "1e18 per cm³": 16.2, "1e19 per cm³": 16.2, "1e20 per cm³": 16.1, "1e21 per cm³": 15.5}, "defects_per_cm3_that_lower_it_by": {"a tenth": "over 1e21", "half": "over 1e21"}, "with_1e20_defects_per_cm3": {"fall_at_300_K_percent": 0.44, "added_thermal_resistivity_at_300_K_m_K_per_kW": 0.27, "conductivity_at_300_K_with_part_of_the_scattering_W_per_m_K": {"the change of mass alone": 16.1, "the change of the bonds alone": 16.1}, "other_conductivities_W_per_m_K": {"across c, at 300 K": {"pure": 16.4, "with_defects": 16.4}, "along c, at 300 K": {"pure": 15.7, "with_defects": 15.6}, "at 200 K": {"pure": 28.0, "with_defects": 27.7}, "at 400 K": {"pure": 11.6, "with_defects": 11.5}, "at 600 K": {"pure": 7.45, "with_defects": 7.44}, "with boundaries that limit free paths to 20 nm, at 300 K": {"pure": 5.98, "with_defects": 5.96}, "with boundaries that limit free paths to 100 nm, at 300 K": {"pure": 9.24, "with_defects": 9.19}, "with boundaries that limit free paths to 1000 nm, at 300 K": {"pure": 13.1, "with_defects": 13.0}}, "below_which_half_of_the_heat_is_carried_by_relaxation_times_at_300_K": {"frequency_THz": {"pure": 2.6}, "free_path_nm": {"pure": 65}}, "mean_scattering_rates_of_phonons_at_300_K_per_ns": {"1.5 THz": {"by_the_defects": 0.033, "by_their_mass_alone": 0.0096, "by_their_bonds_alone": 0.028, "in_the_pure_crystal": 40}, "2 THz": {"by_the_defects": 0.11, "by_their_mass_alone": 0.033, "by_their_bonds_alone": 0.1, "in_the_pure_crystal": 70}, "3 THz": {"by_the_defects": 0.68, "by_their_mass_alone": 0.22, "by_their_bonds_alone": 0.72, "in_the_pure_crystal": 180}, "4 THz": {"by_the_defects": 2.9, "by_their_mass_alone": 1.4, "by_their_bonds_alone": 4.0, "in_the_pure_crystal": 370}, "6 THz": {"by_the_defects": 2.0, "by_their_mass_alone": 4.2, "by_their_bonds_alone": 3.8, "in_the_pure_crystal": 420}, "8 THz": {"by_the_defects": 5.2, "by_their_mass_alone": 6.2, "by_their_bonds_alone": 4.7, "in_the_pure_crystal": 850}}}, "lowest_resonance": "none up to 8.6 THz, below which over 90% of the pure crystal's heat is carried", "the_guest's_neighbours": [{"to": "3 O", "distance_Å": 1.94, "stretching_constant_eV_per_Å2": 6.7}, {"to": "3 O", "distance_Å": 2.12, "stretching_constant_eV_per_Å2": 1.6}], "Ga's_neighbours_in_the_pure_crystal": [{"to": "3 O", "distance_Å": 1.93, "stretching_constant_eV_per_Å2": 6.8}, {"to": "3 O", "distance_Å": 2.07, "stretching_constant_eV_per_Å2": 1.5}], "principal_stiffnesses_against_moving_that_atom_alone_eV_per_Å2": {"Fe": [14.3, 18.1, 18.1], "Ga in the pure crystal": [15.2, 19.5, 19.5]}}, "HSE06": {"mean_conductivity_at_300_K_W_per_m_K": {"pure": 14.6, "1e17 per cm³": 14.6, "1e18 per cm³": 14.6, "1e19 per cm³": 14.6, "1e20 per cm³": 14.5, "1e21 per cm³": 13.9}, "defects_per_cm3_that_lower_it_by": {"a tenth": "over 1e21", "half": "over 1e21"}, "with_1e20_defects_per_cm3": {"fall_at_300_K_percent": 0.47, "added_thermal_resistivity_at_300_K_m_K_per_kW": 0.32, "conductivity_at_300_K_with_part_of_the_scattering_W_per_m_K": {"the change of mass alone": 14.5, "the change of the bonds alone": 14.5}, "other_conductivities_W_per_m_K": {"across c, at 300 K": {"pure": 14.7, "with_defects": 14.6}, "along c, at 300 K": {"pure": 14.4, "with_defects": 14.3}, "at 200 K": {"pure": 24.8, "with_defects": 24.6}, "at 400 K": {"pure": 10.4, "with_defects": 10.4}, "at 600 K": {"pure": 6.83, "with_defects": 6.82}, "with boundaries that limit free paths to 20 nm, at 300 K": {"pure": 5.68, "with_defects": 5.66}, "with boundaries that limit free paths to 100 nm, at 300 K": {"pure": 8.57, "with_defects": 8.52}, "with boundaries that limit free paths to 1000 nm, at 300 K": {"pure": 11.9, "with_defects": 11.9}}, "below_which_half_of_the_heat_is_carried_by_relaxation_times_at_300_K": {"frequency_THz": {"pure": 2.6}, "free_path_nm": {"pure": 58}}, "mean_scattering_rates_of_phonons_at_300_K_per_ns": {"1.5 THz": {"by_the_defects": 0.038, "by_their_mass_alone": 0.01, "by_their_bonds_alone": 0.032, "in_the_pure_crystal": 47}, "2 THz": {"by_the_defects": 0.13, "by_their_mass_alone": 0.035, "by_their_bonds_alone": 0.12, "in_the_pure_crystal": 82}, "3 THz": {"by_the_defects": 0.85, "by_their_mass_alone": 0.24, "by_their_bonds_alone": 0.78, "in_the_pure_crystal": 220}, "4 THz": {"by_the_defects": 3.5, "by_their_mass_alone": 1.5, "by_their_bonds_alone": 3.2, "in_the_pure_crystal": 420}, "6 THz": {"by_the_defects": 2.9, "by_their_mass_alone": 4.2, "by_their_bonds_alone": 2.1, "in_the_pure_crystal": 470}, "8 THz": {"by_the_defects": 7.9, "by_their_mass_alone": 6.0, "by_their_bonds_alone": 3.3, "in_the_pure_crystal": 980}}}, "lowest_resonance": "none up to 8.7 THz, below which over 90% of the pure crystal's heat is carried", "the_guest's_neighbours": [{"to": "3 O", "distance_Å": 1.94, "stretching_constant_eV_per_Å2": 6.4}, {"to": "3 O", "distance_Å": 2.1, "stretching_constant_eV_per_Å2": 1.6}], "Ga's_neighbours_in_the_pure_crystal": [{"to": "3 O", "distance_Å": 1.92, "stretching_constant_eV_per_Å2": 6.3}, {"to": "3 O", "distance_Å": 2.08, "stretching_constant_eV_per_Å2": 1.1}], "principal_stiffnesses_against_moving_that_atom_alone_eV_per_Å2": {"Fe": [15.1, 18.7, 18.7], "Ga in the pure crystal": [14.7, 19.1, 19.1]}}, "PBEsol": {"mean_conductivity_at_300_K_W_per_m_K": {"pure": 15.1, "1e17 per cm³": 15.1, "1e18 per cm³": 15.1, "1e19 per cm³": 15.1, "1e20 per cm³": 15.0, "1e21 per cm³": 14.4}, "defects_per_cm3_that_lower_it_by": {"a tenth": "over 1e21", "half": "over 1e21"}, "with_1e20_defects_per_cm3": {"fall_at_300_K_percent": 0.51, "added_thermal_resistivity_at_300_K_m_K_per_kW": 0.34, "conductivity_at_300_K_with_part_of_the_scattering_W_per_m_K": {"the change of mass alone": 15.0, "the change of the bonds alone": 15.0}, "other_conductivities_W_per_m_K": {"across c, at 300 K": {"pure": 15.4, "with_defects": 15.4}, "along c, at 300 K": {"pure": 14.4, "with_defects": 14.3}, "at 200 K": {"pure": 26.0, "with_defects": 25.8}, "at 400 K": {"pure": 10.8, "with_defects": 10.7}, "at 600 K": {"pure": 6.99, "with_defects": 6.98}, "with boundaries that limit free paths to 20 nm, at 300 K": {"pure": 5.72, "with_defects": 5.7}, "with boundaries that limit free paths to 100 nm, at 300 K": {"pure": 8.75, "with_defects": 8.7}, "with boundaries that limit free paths to 1000 nm, at 300 K": {"pure": 12.3, "with_defects": 12.2}}, "below_which_half_of_the_heat_is_carried_by_relaxation_times_at_300_K": {"frequency_THz": {"pure": 2.5}, "free_path_nm": {"pure": 62}}, "mean_scattering_rates_of_phonons_at_300_K_per_ns": {"1.5 THz": {"by_the_defects": 0.046, "by_their_mass_alone": 0.011, "by_their_bonds_alone": 0.042, "in_the_pure_crystal": 43}, "2 THz": {"by_the_defects": 0.15, "by_their_mass_alone": 0.039, "by_their_bonds_alone": 0.15, "in_the_pure_crystal": 75}, "3 THz": {"by_the_defects": 1.0, "by_their_mass_alone": 0.28, "by_their_bonds_alone": 1.3, "in_the_pure_crystal": 200}, "4 THz": {"by_the_defects": 4.1, "by_their_mass_alone": 1.9, "by_their_bonds_alone": 6.9, "in_the_pure_crystal": 380}, "6 THz": {"by_the_defects": 2.5, "by_their_mass_alone": 4.5, "by_their_bonds_alone": 6.6, "in_the_pure_crystal": 420}, "8 THz": {"by_the_defects": 10, "by_their_mass_alone": 6.1, "by_their_bonds_alone": 14, "in_the_pure_crystal": 940}}}, "lowest_resonance": "none up to 8.4 THz, below which over 90% of the pure crystal's heat is carried", "the_guest's_neighbours": [{"to": "3 O", "distance_Å": 1.93, "stretching_constant_eV_per_Å2": 6.4}, {"to": "3 O", "distance_Å": 2.13, "stretching_constant_eV_per_Å2": 1.3}], "Ga's_neighbours_in_the_pure_crystal": [{"to": "3 O", "distance_Å": 1.93, "stretching_constant_eV_per_Å2": 6.1}, {"to": "3 O", "distance_Å": 2.08, "stretching_constant_eV_per_Å2": 1.3}], "principal_stiffnesses_against_moving_that_atom_alone_eV_per_Å2": {"Fe": [12.6, 16.7, 16.7], "Ga in the pure crystal": [13.8, 18.0, 18.0]}}}, "agreement": "At 300 K, 1e20 of these defects per cm³ lower the mean conductivity by 0.44% in r²SCAN, 0.47% in HSE06 and 0.51% in PBEsol. So the methods roughly agree on the added resistivity, whose largest value is 1.23 times the smallest. Beside that of the Ga that it replaces, the guest's mean stiffness is 6% lower in r²SCAN, 1% lower in HSE06 and 8% lower in PBEsol. In r²SCAN and HSE06 the changes of mass and of the bonds scatter about equally; in PBEsol the change of the bonds alone scatters more than that of mass. None of them has a resonance in the range that was searched.", "structure": {"host": {"cell_in_Å": {"r²SCAN": {"a": 4.996, "c": 13.465}, "HSE06": {"a": 4.986, "c": 13.454}, "PBEsol": {"a": 5.004, "c": 13.452}}, "sites_in_r²SCAN": [["Ga", "12c", 0.0, 0.0, 0.1448], ["O", "18e", 0.3033, 0.0, 0.25]], "starting_structure": "a measured one from the Crystallography Open Database"}, "the_guest's_place_in_r²SCAN_as_fractions_of_the_cell": [0.0, 0.0, 0.143], "nearby_atoms_in_r²SCAN_in_Å_from_the_guest_with_x_along_a_and_y_in_the_plane_of_a_and_b": [["Fe", 0.0, 0.0, 0.0], ["O", 0.99, 1.46, -0.81], ["O", -1.76, 0.13, -0.81], ["O", 0.77, -1.59, -0.81], ["O", 1.53, 0.01, 1.46], ["O", -0.77, 1.32, 1.46], ["O", -0.76, -1.33, 1.46], ["Ga", 0.0, 0.0, 2.85], ["Ga", -2.5, 1.45, 0.62], ["Ga", 0.0, -2.89, 0.62], ["Ga", 2.5, 1.44, 0.62]]}, "notes": {"on all the methods": ["These values are for this defect alone, spread at random, with no clusters or precipitates. The higher concentrations may be far more than the crystal can dissolve.", "Scattering by the defect's spin, or by its hopping between equivalent distortions, is left out.", "Spin–orbit coupling is left out.", "In r²SCAN, the added resistivity at 1e20 per cm³ changes by 1.1% without the finest mesh of wavevectors, by relaxation times, and by 8.1% if the second neighbours' own force constants come from the strain alone.", "One of the pure crystal's shear moduli can be found from its long waves in two ways, which elasticity requires to agree. As speeds of sound, they differ by 13% in r²SCAN, probably from errors in the supercell's most distant force constants. ", "The pure crystal's own force constants and scattering rates were calculated once beforehand, in 842 core-hours, which the runs below leave out."]}, "run_times": ["r²SCAN relaxation in VASP (80 atoms): 1,108 s on 16 vCPUs (AMD EPYC).", "r²SCAN force constants in VASP, 5 runs (80 atoms): 1,472 to 2,436 s each on 16 vCPUs (AMD EPYC).", "the change in the force constants, and the supercell's stability, 4 runs: 2 s each on 4 vCPUs (AMD EPYC).", "r²SCAN relaxation in VASP (160 atoms): 1,810 s on 32 vCPUs (AMD EPYC).", "r²SCAN force constants in VASP, 3 runs (160 atoms): 3,880 to 4,590 s each on 32 vCPUs (AMD EPYC).", "the T-matrix, and the Boltzmann equation in phono3py, 3 runs: 189 to 257 s each on 16 vCPUs (AMD EPYC, Intel Xeon).", "the scattering's phase shifts, for any resonances, 3 runs: 71 to 93 s each on 16 vCPUs (Intel Xeon).", "HSE06 relaxation in VASP (80 atoms): 1,627 s on 32 vCPUs (AMD EPYC).", "HSE06 single point, with the orbitals' phases, in VASP (80 atoms): 1,211 s on 32 vCPUs (Intel Xeon).", "HSE06 force constants in VASP, 3 runs (80 atoms): 4,676 to 5,797 s each on 32 vCPUs (AMD EPYC).", "PBEsol relaxation in VASP (80 atoms): 574 s on 16 vCPUs (AMD EPYC).", "PBEsol force constants in VASP (80 atoms): 1,991 s on 16 vCPUs (Intel Xeon)."]}